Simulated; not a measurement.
{"step": "CH2CHC(O)CHCC* → CHCHC(O)CHCC* + H*", "face": "Rh(211)", "about": "Part of a network of reactions for the thermal atomic layer deposition of Rh on itself. The slab was cut from the crystal at rev-vdW-DF2's lattice (a = 3.811 Å), and is 8.4 Å thick, with its lowest 50% of atoms held. It has (111) terraces three atoms wide, between (100) steps. In rev-vdW-DF2's tests of this slab with Cl, CO and an adatom, a finer k-mesh than the energies' moved an energy of adsorption by up to 0.02 eV (1.3%), a wider cell (where the site was the same) by 0.006 eV (0.4%), and more held layers by 0.03 eV (1.7%), where the percentages are of those energies' mean size. The clean slab has no moment in rev-vdW-DF2, but r²SCAN+rVV10 has a magnetic state that is 2 meV an atom lower, which isn't used.", "method": "Plane-wave PAW DFT in our DFT code. rev-vdW-DF2 made the structures and vibrations, from starts that learned potentials proposed, and r²SCAN+rVV10, optB88-vdW and RPBE are single points on those structures. optB88-vdW is close kin to rev-vdW-DF2, so their agreement shows little, and RPBE has no dispersion, so it binds large fragments too weakly. A star marks what is adsorbed. Each fragment is alone in its cell on a clean face, where a film that grows is crowded and rough. Energies are electronic, with no zero-point energy unless they say so. The slab is Rh72, with its lowest 36 atoms held, in a cell of 1.07 nm² by 25 Å, with a dipole correction. Its k-mesh is 2×2 shifted for structures and 3×3 for energies, which are extrapolated from a Gaussian smearing of 0.2 eV. Each energy had a search for lower electronic states. rev-vdW-DF2's also tested for a magnet, and the other methods have spin only where it found one. Wavenumbers are with the slab held still, so by the reduced mass the stretch of a bond to one of its atoms is too low, by up to about half where that atom is much the lighter. Reactants and products are each at their lowest found, and apart, from runs that aren't among those timed here. Atoms count as bonded within 1.22 times the sum of their covalent radii plus 0.1 Å, and hollows of different stacking aren't told apart.", "search": "The learned potential PET-MAD began 18 scans and 40 guesses with the bonds half made, and refined the lowest, which it also tried at 24 other places. Another learned potential climbed from 32 copies of the lowest tops. DFT tried 2 of the lowest paths, and a lower one may exist. Moves between sites and conformers are taken to be faster than the step. One calculator jumped between all these structures, which is the likely cause of any warning on its trajectory's energy.", "known_errors": ["Against 15 barriers of small molecules on Ru, Rh, Ir and NiAl, derived from measurements (three are those of functionals that match molecular beams, one of them RPBE), the mean absolute error was 0.41 eV (46% of the mean size) in rev-vdW-DF2, 0.50 (55%) in r²SCAN+rVV10, 0.35 (39%) in optB88-vdW and 0.16 (18%) in RPBE. On average rev-vdW-DF2 put the 7 from the gas 0.56 eV (77%) too low, the 5 splittings on the surface 0.29 eV (31%) too low and the 3 recombinations 0.28 eV (22%) too high. In rev-vdW-DF2, 29 differences between them of over 0.2 eV (0.87 on average) were 58% off, and 86% had the right sign. So rev-vdW-DF2 missed our pass mark (0.2 eV and 25%, with differences under 50% off and 85% right in sign). RPBE met it. Trends between faces are barely tested. No measured case had a halogen, a precursor or a large ligand, or was on Mo or a silicide.", "A random 162 steps were searched again on PET-MAD alone, about three times as hard and from another seed. In rev-vdW-DF2 its top was over 0.1 eV lower (about 14% of a typical barrier) in 24, and that much higher in 11. Only 10 of the lower ones were converged saddles that lead to the products, and those were at most 0.5 eV lower.", "As a test of the program alone, VASP made r²SCAN+rVV10 single points on the same structures for 1099 steps of smaller fragments without spin. Its barriers differed from our DFT code's by a mean 0.004 eV (0.6% of their mean size), and by at most 0.03."], "outcome": "The top is a saddle that was converged on DFT's forces, with a negative curvature along its mode. DFT relaxations from its two sides gave the structures before and after it. Those could stop at 0.05 eV/Å, so either may be a shelf and no true minimum.", "top_above_the_reactants_eV": {"rev-vdW-DF2": 0.49, "r²SCAN+rVV10": 0.51, "optB88-vdW": 0.53, "RPBE": 0.52, "range": "0.04 eV, 8% of their mean size (0.04 eV without RPBE)"}, "reaction_energy_eV": {"rev-vdW-DF2": 0.11, "r²SCAN+rVV10": 0.07, "optB88-vdW": 0.13, "RPBE": 0.13, "range": "0.06 eV, 55% of their mean size (0.06 eV without RPBE)", "signs": "agree"}, "rates": {"about": "By transition-state theory, at kT/h over the highest in free energy of the top and the two sides, with no tunnelling, diffusion or count of equivalent paths. Where two fragments meet, a constant is per site, and is to be multiplied by both coverages. The adsorbate's atoms vibrate harmonically on a rigid slab, with imaginary modes and those under 50 cm⁻¹ raised to that, which understates the entropy of what is loosely bound.", "°C": [200, 300, 400], "forward": {"rev-vdW-DF2_zero_point_change_to_the_top_eV": -0.13, "rev-vdW-DF2_prefactor_over_the_top_at_300_°C_per_s": "6.0e+12", "log10_rate_constant_per_s": {"rev-vdW-DF2": [8.9, 9.6, 10.2], "r²SCAN+rVV10": [8.7, 9.5, 10.0], "optB88-vdW": [8.5, 9.3, 9.8], "RPBE": [8.6, 9.4, 10.0], "range": [0.4, 0.3, 0.4], "range_without_RPBE": [0.4, 0.3, 0.4]}}, "backward": {"rev-vdW-DF2_zero_point_change_to_the_top_eV": -0.01, "rev-vdW-DF2_prefactor_over_the_top_at_300_°C_per_s": "5.0e+12", "log10_rate_constant_per_s": {"rev-vdW-DF2": [8.7, 9.4, 9.9], "r²SCAN+rVV10": [8.0, 8.9, 9.5], "optB88-vdW": [8.5, 9.3, 9.8], "RPBE": [8.6, 9.4, 9.9], "range": [0.7, 0.5, 0.4], "range_without_RPBE": [0.7, 0.5, 0.4]}}}, "in_rev-vdW-DF2": {"apart": {"CH2CHC(O)CHCC*": "C to 4 Rh; C to 2 Rh (×2); C to 1 Rh (×2); O to 1 Rh", "CHCHC(O)CHCC*": "C to 4 Rh; C to 2 Rh (×2); C to 1 Rh (×2); O to 1 Rh", "H*": "H to 2 Rh"}, "along_the_path": {"before": {"eV_against_the_top_on_the_structures_mesh": -0.49, "parting_C9–H11_Å": 1.13, "bonded": "C to 4 Rh; C to 2 Rh (×2); C to 1 Rh (×2); O to 1 Rh; H to 1 Rh"}, "top": {"eV_against_the_top_on_the_structures_mesh": 0.0, "parting_C9–H11_Å": 1.67, "bonded": "C to 4 Rh; C to 2 Rh (×2); C to 1 Rh (×3); O to 1 Rh; H to 1 Rh"}, "after": {"eV_against_the_top_on_the_structures_mesh": -0.48, "parting_C9–H11_Å": 2.71, "bonded": "C to 4 Rh; C to 2 Rh (×2); C to 1 Rh (×3); O to 1 Rh; H to 2 Rh"}}, "at_the_top": {"bonds_to_the_slab_Å": {"C1–Rh(s)": [1.98, 2.12, 2.15, 2.3], "C2–Rh(s)": [2.09, 2.17], "C3–Rh(s)": [2.19], "C5–Rh(s)": [2.51], "O6–Rh(s)": [2.07], "C7–Rh(s)": [2.17], "C9–Rh(s)": [2.04, 2.16], "H11–Rh(s)": [1.62]}, "own_bonds_Å": {"C1–C2": 1.37, "C2–C3": 1.42, "C3–C5": 1.47, "C5–O6": 1.29, "C5–C7": 1.46, "C7–C9": 1.43}, "bader_charge_e": -0.99, "bader_charges_e": {"C1": -0.34, "C2": -0.21, "C3": -0.04, "C5": 0.73, "O6": -1.04, "C7": -0.09, "C9": -0.19}, "work_function_eV": {"clean": 5.15, "with_it": 4.69}, "d_band_centre_of_the_bonded_atoms_when_clean_eV": -1.73, "largest_move_of_a_slab_atom_Å": 0.18, "wavenumbers_cm-1": "776i 147 157 237 265 301 308 318 351 366 400 432 471 510 538 601 701 758 796 863 901 981 1068 1085 1200 1265 1351 1371 1498 1850 3019 3027 3034", "structure_Å": "C1 0.00 0.00 0.25; C2 0.29 1.31 0.54; C3 0.95 2.20 1.43; H4 1.64 1.79 2.18; C5 0.46 3.58 1.58; O6 -0.77 3.83 1.30; C7 1.35 4.64 2.05; H8 2.13 4.38 2.78; C9 1.18 6.01 1.67; H10 1.74 6.76 2.22; H11 -0.37 6.64 1.71; Rh(s) 1.43 -0.21 -1.35; Rh(s) -0.68 1.56 -1.30; Rh(s) -2.10 -0.25 0.04; Rh(s) -0.03 -1.97 0.05; Rh(s) 1.83 2.37 -0.56; Rh(s) -0.39 4.14 -0.71; Rh(s) 2.16 4.96 0.06; Rh(s) 0.01 6.67 0.13"}}, "run_times": ["a search for a fragment's poses with the learned potential PET-MAD (83 atoms): 1,510 s on 16 vCPUs (Intel Xeon).", "a search for a step's saddles with the learned potential PET-MAD (83 atoms): 850 s on 16 vCPUs (AMD EPYC).", "rev-vdW-DF2 search for a saddle and its ends in our DFT code, with the learned potential PET-MAD choosing the steps (83 atoms): 535 s on 16 vCPUs (AMD EPYC).", "rev-vdW-DF2 relaxation of a slab in our DFT code (72 atoms): 34 s on 16 vCPUs (AMD EPYC).", "rev-vdW-DF2 single point on a slab in our DFT code, with a search for lower electronic states, 3 runs (72 to 83 atoms): 25 to 749 s each on 16 vCPUs (AMD EPYC, Intel Xeon).", "r²SCAN+rVV10 single point on a slab in our DFT code, with a search for lower electronic states, 2 runs (72 to 83 atoms): 122 to 391 s each on 16 vCPUs (AMD EPYC, Intel Xeon).", "optB88-vdW single point on a slab in our DFT code, with a search for lower electronic states, 2 runs (72 to 83 atoms): 38 to 94 s each on 16 vCPUs (AMD EPYC, Intel Xeon).", "RPBE single point on a slab in our DFT code, with a search for lower electronic states, 2 runs (72 to 83 atoms): 29 to 149 s each on 16 vCPUs (AMD EPYC, Intel Xeon).", "searches for saddles and their ends with a learned potential, and not DFT (83 atoms): 26 s on one shared H100.", "rev-vdW-DF2 force constants of an adsorbate by finite differences in our DFT code, 2 runs (83 atoms): 1,082 to 1,392 s each on 16 vCPUs (Intel Xeon)."]}